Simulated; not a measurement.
{"formula": "Ca2MnO3", "space_group": "P-3m1", "property": "band gap", "method": {"name": "HSE06, without phonons or spin–orbit coupling", "program": "dft", "known_error": "We have no test on such salts of divalent manganese, and in our tests on ten ionic halides without moments, to which it gave 4 to 6 eV, HSE06 was 1.1 to 2.6 eV narrower than the measured band gap."}, "notes": ["Whether the gap is direct is judged in the zone of the magnetic cell, which is 4 times as large as the crystal's primitive cell and folds its bands.", "Excitations within a partly filled d shell can absorb light far below this gap.", "The remaining notes are on the crystal's structure and ground state.", "r²SCAN+U can choose the wrong magnetic order, or give one to a crystal that really has none."], "caution": "The crystal's structure or ground state is in some doubt; see the notes after the results.", "structure": {"cell": {"a": 3.316, "c": 8.039}, "sites": [["Ca", "2d", "1/3", "2/3", 0.3256], ["Mn", "1a", 0, 0, 0], ["O", "1b", 0, 0, 0.5], ["O", "2d", "1/3", "2/3", 0.8456]], "relaxed_in": "r²SCAN+U (U = 1.7 eV on Mn)", "starting_structure": "a calculated one from the Open Quantum Materials Database"}, "values": {"band_gap_eV": 4.3, "gap_type": "indirect", "least_direct_gap_eV": 4.37, "sizes_of_the_largest_moments_within_atomic_spheres_μB": {"Mn": 4.33}}, "ground_state": {"method": "r²SCAN+U", "program": "dft", "energy_above_hull_meV_per_atom": 20, "band_gap_eV": 3.39, "magnetic_order": "antiferromagnetic"}, "notes_on_the_results": {"notes": ["The remaining notes are on the crystal's structure and ground state.", "In its magnetic order, a distortion shifts atoms by up to 0.02 Å, which is averaged out in the structure that is given."]}, "run_times": {"this_property": ["HSE06 single point with band energies (24 atoms, 24 k-points, bands at 5 k-points, spin-polarised): 57 s on 16 vCPUs (AMD EPYC)."]}}